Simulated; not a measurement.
{"formula": "V6O13", "space_group": "C2/m", "property": "relaxed structure and ground state", "method": {"name": "r²SCAN", "program": "VASP 6.6.1", "in_general": "The crystal is relaxed with density functional theory in VASP, a plane-wave PAW code, using r²SCAN, a meta-GGA functional, with spin. DFT starts from a learned potential's guess (PET-MAD or PET-OMat) where that lies near the starting structure, and from the starting structure too where the guess goes far. A few collinear magnetic orders are tried wherever a moment survives, and the relaxation keeps the starting symmetry unless such an order lowers it. All this is at 0 K, for perfectly ordered crystals, without zero-point energy, spin–orbit coupling, a Hubbard U or long-range dispersion forces. VASP gives the energies, forces and stresses, and our own optimiser moves the atoms and the cell, with the stress corrected for the finite cutoff.", "caveats": ["The ground state's runs didn't search the filling of the open d or f shell, so a state of lower energy, perhaps with a gap, may have been missed."]}, "caution": "Some of these results are doubtful; see the notes after them.", "structure": {"cell": {"a": 11.859, "b": 3.659, "c": 10.127, "beta": 100.75}, "sites": [["V", "4i", 0.0878, 0, 0.638], ["V", "4i", 0.1473, 0, -0.0005], ["V", "4i", 0.2104, 0, 0.3628], ["O", "2a", 0, 0, 0], ["O", "4i", 0.0628, 0, 0.4077], ["O", "4i", 0.1135, 0, 0.8036], ["O", "4i", 0.1766, 0, 0.1982], ["O", "4i", 0.2514, 0, 0.5937], ["O", "4i", 0.3198, 0, 0.9991], ["O", "4i", 0.3794, 0, 0.3857]], "relaxed_in": "r²SCAN", "starting_structure": "a measured one from the Crystallography Open Database", "before_relaxation": {"space_group": "C2/m", "cell": {"a": 11.922, "b": 3.68, "c": 10.138, "beta": 100.87}, "sites": [["V", "4i", 0.0874, 0, 0.6369], ["V", "4i", 0.1482, 0, 0.0004], ["V", "4i", 0.2132, 0, 0.3651], ["O", "2a", 0, 0, 0], ["O", "4i", 0.0626, 0, 0.4086], ["O", "4i", 0.114, 0, 0.8031], ["O", "4i", 0.1782, 0, 0.2006], ["O", "4i", 0.251, 0, 0.5923], ["O", "4i", 0.3212, 0, 0.9948], ["O", "4i", 0.3819, 0, 0.3878]]}}, "values": {"volume_Å3_per_atom": 11.36, "density_g_per_cm3": 3.95, "formation_energy_eV_per_atom": -2.606, "cohesive_energy_eV_per_atom": 5.99, "band_gap_eV": 0.0, "magnetic_order": "ferromagnetic", "net_spin_moment_μB_per_formula_unit": 4.0, "largest_atomic_spin_moment_μB": 0.76}, "measured": ["Measured at an unlisted temperature: a = 11.922 Å, b = 3.680 Å, c = 10.138 Å and β = 100.87° (Dernier, Materials Research Bulletin 9, 955, 1974; COD 1542187). The relaxed volume is 1.2% smaller. In the measured cell, the relaxed fractional coordinates put every atom within 0.05 Å of its measured place."], "notes_on_the_results": {"notes": ["Relaxed V₆O₁₃: space group C2/m, 19 atoms in the primitive cell, 11.36 Å³ per atom, 3.95 g/cm³", "Neighbours: V1 has 6 O at 1.65 to 2.30 Å [VO₆ octahedron, uneven bonds, angles 74 to 105°]. V2 has 6 O at 1.75 to 2.05 Å [VO₆ octahedron, uneven bonds, angles 78 to 102°]. V3 has 6 O (1 at 1.64, 4 at 1.89 to 1.97 and 1 at 2.30 Å) [VO₆ octahedron, uneven bonds, angles 77 to 104°]. O1 has 2 V at 1.75 Å (180° apart). O2 has 3 V (1 at 1.76, 1 at 1.89 and 1 at 2.30 Å, the nearest two 151° apart). O3 and O4 have 2 V (1 at 1.64 to 1.65 and 1 at 1.95 to 1.98 Å) (176 to 179° apart). O5 has 4 V (2 at 1.92, 1 at 2.07 and 1 at 2.30 Å). O6 and O7 have 3 V at 1.87 to 2.05 Å. The shortest V–V distance is 3.01 Å.", "Formation energy: −2.606 eV per atom, from bcc V (space group Im-3m) and O₂ molecules.", "Magnetism: undecided, since the lowest states are too close to rank with confidence. One has opposed spins and no net moment, and the results here are for another, which is ferromagnetic, with a net moment of 4.00 μB per formula unit (μ₀M = 0.216 T). The pairs that O bridges at over 140° are V–O–V at 3.50 to 3.66 Å (145 to 180°). The moments within atomic spheres, whose radii are about 0.4 of each atom's shortest bond and so grow with it, are V1 0.34, V2 0.76, V3 0.56, O1 −0.14, O2 −0.08, O3 −0.06, O4 −0.08, O6 −0.08 μB.", "This is the lowest state found from 37 collinear starts. On the structure relaxed from parallel spins, rougher runs with fewer k-points give the states these energies in meV per magnetic atom, by the share of pairs that are opposed: parallel, 0; none of V1–V3 at 3.01 Å, all of V1–V1 at 3.16 Å, none of V1–V2 at 3.60 Å and none of V2–V3 at 3.62 Å, +1.6; none of V1–V3 at 3.01 Å, all of V1–V1 at 3.16 Å, half of V1–V2 at 3.60 Å and half of V2–V3 at 3.62 Å, +10.4. With each relaxed and with the full k-points, the best other state lies 0.9 meV per magnetic atom higher. The list leaves out further states, from +13.4 up. The atoms that count as magnetic here are 2/3 of the V.", "Band gap (r²SCAN): none, as the valence and conduction bands overlap, by at least 0.65 eV. The density of states at the Fermi level, averaged over about 0.1 eV, is 0.24 per eV per atom. Its spin polarisation is 100%, in favour of the majority spin. It is a half-metal: the minority spin has a gap of 2.58 eV, with the Fermi level 2.10 eV above the gap's lower edge."]}, "run_times": {"this_calculation": ["VASP, r²SCAN single point, 2 runs (19 atoms, light settings): 10 min (80 k-points) and 10 min (24 k-points, spin-polarised) on 4 vCPUs (AMD EPYC).", "VASP, r²SCAN single point, 41 runs (spin-polarised): from 5.2 min (19 atoms, 80 k-points, light settings) to 3.5 h (76 atoms, 24 k-points, light settings) on 16 vCPUs, summing to 25 h.", "VASP, r²SCAN single point (38 atoms, 144 k-points, spin-polarised): 3.1 h on 32 vCPUs (AMD EPYC).", "The learned potential PET-OMat, finite-difference Hessian to precondition DFT's relaxation, 3 runs: from 9 s (38 atoms) to 12 s (19 atoms) on 4 vCPUs, summing to 31 s.", "VASP, r²SCAN relaxation, 2 runs (19 atoms, 108 k-points, spin-polarised): 35 min (5 steps) and 2.4 h (8 steps) on 16 vCPUs (AMD EPYC).", "VASP, r²SCAN relaxation (38 atoms, 144 k-points, spin-polarised, 3 steps): 4.2 h on 32 vCPUs (AMD EPYC).", "VASP, r²SCAN single point with band energies (19 atoms, 288 k-points, bands at 323 k-points, spin-polarised): 97 min on 32 vCPUs (AMD EPYC).", "Together these used 733 vCPU-hours."]}}